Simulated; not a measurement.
{"formula": "Rb2Ce2PaSe6", "space_group": "C2/m", "property": "refractive index and optical absorption", "method": {"name": "r²SCAN+rVV10 by independent particles, moved to HSE06's gap, without excitons, local fields, phonons or spin–orbit coupling", "program": "dft", "known_error": "We have no test on magnets, and in our tests on 54 other crystals with direct gaps over 1.2 eV, it missed the refractive index measured below the gap by 3% on average."}, "notes": ["Spin–orbit coupling, which is left out, splits a partly filled f shell, and may change the gap and this spectrum markedly.", "The onsets share the error of HSE06's gap. We have no test on such magnets, and in our tests on four magnetic dioxides of actinides HSE06 missed the measured gap by 0.3 eV on average.", "Coordinates of k are in the reciprocal axes of the conventional cell.", "The remaining notes are on the crystal's structure and ground state.", "Few compounds of Pa have been made, so a missing competing phase is likelier than usual.", "r²SCAN leaves the 4f electron of trivalent Ce at the Fermi level, which can make an insulator a metal. A partly filled 4f shell has several states in r²SCAN, and a calculation can end in one that is up to 0.1 eV per atom above the lowest.", "A partly filled 5f shell has several states in r²SCAN, and a calculation can end in one that is up to 0.1 eV per atom above the lowest, with another gap and another ranking of the magnetic orders.", "r²SCAN puts the filled 5f levels of protactinium too high and the empty ones too low, so the real gap may be much wider than r²SCAN's.", "With spin–orbit coupling a gap in r²SCAN+rVV10 is usually too narrow, so it needn't be nearer the real one than the gap without.", "r²SCAN+rVV10 can choose the wrong magnetic order, or give one to a crystal that really has none."], "caution": "Some of these results are doubtful; see the notes after them.", "values": {"refractive_index_at_long_wavelengths": 2.15, "electronic_permittivity": 4.61, "refractive_index_at_589_nm": 2.29, "refractive_index_at_589_nm_by_polarisation": {"perpendicular to the ab plane": 2.11, "along a": 2.37, "along b": 2.37}, "birefringence_at_long_wavelengths": 0.174, "birefringence_at_589_nm": 0.262, "abbe_number": null, "onset_of_direct_absorption_at_1_per_μm_eV": 2.29, "onset_above_band_gap_eV": 0.04, "onset_of_direct_absorption_at_10_per_μm_eV": 4.31, "direct_absorption_at_589_nm_per_μm": 0, "efficiency_of_an_ideal_solar_cell_0.5_μm_thick_by_direct_absorption_percent": 13.7}, "structure": {"cell": {"a": 7.499, "b": 12.91, "c": 8.375, "beta": 107.6}, "sites": [["Rb", "4g", 0, 0.1699, 0], ["Ce", "4h", 0, 0.334, 0.5], ["Pa", "2c", 0, 0, 0.5], ["Se", "4i", 0.2535, 0, 0.3025], ["Se", "8j", 0.2276, 0.1617, 0.6972]], "relaxed_in": "r²SCAN+rVV10", "starting_structure": "a calculated one from the Alexandria database"}, "ground_state": {"method": "r²SCAN+rVV10", "program": "dft", "energy_above_hull_meV_per_atom": 24, "magnetic_order": "ferrimagnetic", "kind_of_order_is_decided_in_this_method": false}, "notes_on_the_results": {"notes": ["Every transition is moved up by 1.35 eV, which makes the least direct gap 2.28 eV, as in HSE06. The band gap in HSE06 is 2.25 eV, and without a phonon or the flip of a spin nothing is absorbed between the two.", "The transition across r²SCAN+rVV10's least direct gap, at the zone-boundary point k = (0.5, 0.5, −0.5), is forbidden or nearly so: its Kane energy 2|p|²/m is under 0.01 eV. The first transition at that point whose mean Kane energy is 1 eV or more lies 2.24 eV higher.", "Some polarisation reaches 1 per μm at 2.28 eV, and at 2.72 eV all of them do, a spread of 0.44 eV. The first polarisation lies along a and the last perpendicular to the ab plane, 88° apart. In between, the strongest absorption falls back to 1.6 per μm, at 2.58 eV.", "Up to 9 eV, the mean ε₂, smoothed by 0.1 eV, has peaks of 0.62 at 2.4 eV, 6.7 at 4.9 eV and 7.0 at 8.0 eV.", "The mean index doesn't rise from 656 nm to 486, where it is 2.24 and 2.24, so it has no Abbe number.", "Sunlight (AM1.5G) offers 9.7 mA/cm² above the band gap of 2.25 eV, of which a film 500 nm thick on a mirror, with no reflection at its front, absorbs 7.6. With only the radiative loss of a perfect absorber with that gap, a film's efficiency would be 13.7%. That is as uncertain as the absorption near the edge.", "The shift exceeds the gap that it corrects, so the strength of the absorption near the edge is uncertain. Where that absorption is strong, the index is uncertain too, even at long wavelengths. In a magnet one shift for all transitions is crude, and those within an ion's own shell, which colour many such crystals, are missing. With Pa, spin–orbit coupling could lower the edge by anything from almost nothing to about 1.2 eV, and no value from this spectrum is corrected for that. If p, d or f levels of Pa form a band edge, spin–orbit coupling mixes them, which can brighten a weak or forbidden transition, though not one that parity forbids, and can shrink the spread between polarisations. r²SCAN+rVV10 misplaces the f levels of Ce and Pa, so the transitions from or to them are unreliable.", "The remaining notes are on the crystal's structure and ground state.", "The ground state's moments on protactinium are the spins alone, without the orbital moments that spin–orbit coupling brings. The real moments on protactinium, and their order, may be quite different, or they may vanish.", "The magnetic order is undecided, since the lowest states are too close to rank with confidence."]}, "run_times": {"this_property": ["HSE06 single point with band energies, 2 runs (11 atoms, 3×3×3 k-mesh, bands at 6 k-points, spin-polarised): 4.7 to 8.1 min each on 16 vCPUs.", "PBEsol+U single point, 2 runs (11 atoms, 8 k-points, spin-polarised): 29 s to 5.1 min each on 4 vCPUs (Intel Xeon).", "PBEsol+U search for the lowest filling of the orbitals (11 atoms, 8 k-points, spin-polarised, light settings): 69 s on 4 vCPUs (Intel Xeon).", "r²SCAN+rVV10 single point with independent-particle optics, 2 runs (11 atoms, 100 k-points, spin-polarised): 77 s (1 k-point for the optics, 55 empty bands) and 14 min (102 empty bands, k·p interpolation between the k-points) on 16 vCPUs.", "Together these used 7.9 vCPU-hours."]}}